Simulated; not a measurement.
{"formula": "YbSe", "space_group": "Fm-3m", "property": "the elastic constants, and the bulk, shear and Young's moduli", "method": {"name": "small strains, starting from the crystal as relaxed in r²SCAN", "program": "our DFT code", "run_in": "r²SCAN", "as_run": ["Our DFT code strained the relaxed crystal, in r²SCAN."], "in_general": "The cell is strained slightly along each independent direction, its atoms are relaxed, and the elastic constants are read from the stresses, in the ground state's own method and magnetic order. The moduli are Hill's means for a dense polycrystal at 0 K. They say how a perfect crystal gives at first, and nothing of when it yields or breaks. Our DFT code, VASP or ABINIT gives the forces and stresses, and our own scripts fit the constants to them. Outside our DFT code they also relax the atoms, and they correct VASP's stress for its cutoff."}, "notes": ["Our DFT code strained the relaxed crystal, in r²SCAN."], "values": {"bulk_modulus_in_GPa": 56, "shear_modulus_in_GPa": 44, "Young's_modulus_in_GPa": 104}, "structure": {"cell": {"a": 5.823}, "sites": [["Yb", "4a", 0, 0, 0], ["Se", "4b", 0.5, 0.5, 0.5]], "relaxed_in": "r²SCAN", "starting_structure": "a measured one from the Crystallography Open Database"}, "notes_on_the_results": {"notes": ["Elastic constants in GPa (atoms relaxed under strains of about 2%): C₁₁ = 147, C₁₂ = 10.7, C₄₄ = 32.4.", "A polycrystal, by Hill's mean: bulk modulus 56.2 GPa, shear modulus 43.9 GPa, Young's modulus 104 GPa, Poisson's ratio 0.19."]}, "run_times": {"this_calculation": ["Our DFT code, r²SCAN relaxation in a fixed cell for the elastic constants, 2 runs (2 atoms, 20×20×20 k-mesh, 1 step): 14 s each on 16 vCPUs (AMD EPYC)."]}}